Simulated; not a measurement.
{"material": "amorphous Ge₁₂Sb₁₁Se₅₁.₆S₂₅.₄", "family": "chalcogenide glasses", "design": {"Ge": 12, "As": 0, "Sb": 11, "Si": 0, "Ga": 0, "chalcogens": {"Se": 67, "S": 33}}, "nominal_atomic_percent": {"Ge": 12, "Sb": 11, "Se": 51.59, "S": 25.41}, "method": "Two learned potentials were used, both NEPs fitted to r²SCAN-D3. The second is the first, fitted further with 1,739 structures of Sb with S, Se or Te. The first cooled 16 melts of about 400 atoms from 1400 K at 0.5 K/ps in LAMMPS. The second cooled 16 melts of about 400 atoms from 1400 K at 0.5 K/ps in LAMMPS. The melts were cooled under 0.1 GPa, which was then released. The density and the number density are the first potential's, at 300 K, over the 16 of its glasses that stayed amorphous. The neighbours are the second's, at 300 K, over the 16 of its own that stayed amorphous, and its density is given apart, as that hasn't been compared with measurements. The mean coordination counts an atom's neighbours, which lie within 1.18 times the sum of the covalent radii. The neighbours are counted in the same way. The rest are means over small cells of about 79 atoms, which the second potential quenched faster, at its own density. r²SCAN-D3 in the DFT code relaxed the atoms without spin, with the volume held, and HSE06 was run on the result. A gap lies between a cell's highest filled and lowest empty levels at Γ. The gap without tail states leaves about four orbitals per hundred atoms out of each band. The formation energy is from the elements' crystals, with no correction. The quench is many orders of magnitude faster than any real melt's, and the glass has no hydrogen or pores, so a deposited film may be denser or lighter. This composition may crystallise or unmix when it is really melted. The potentials' structures are approximate, which can leave the gaps a little too narrow, and the second's haven't been compared with measurements.", "check_against_measurements": {"summary": "This method's density was compared with 44 bulk chalcogenide glasses. It was 5% low on average and 12% low at worst, and a change between any two was off by 4.4% (root mean square). Between like glasses of one series it did no better than keeping the volume of an atom constant. The error follows the composition, for a reason that is unchecked. Ge–As–Se glasses with at most 25% Ge and at least 60% Se were 6 to 10% too light and GeS₂ 12%, while selenides with 33 to 40% Ge were within 2%, glasses with Ga within about 3%, and tellurides 0 to 5% too light. The number density is the same quantity over the known mean mass, so it has the same errors. No deposited film was compared, and nor was any gap, formation energy or coordination number.", "properties": {"density": {"bar": "met", "least_change_taken_as_resolved": "13%"}, "number density": {"bar": "met", "least_change_taken_as_resolved": "13%"}}}, "density_g_per_cm3": {"mean": 3.882, "standard_error": 0.011}, "atoms_per_nm3": {"mean": 32.933, "standard_error": 0.097}, "mean_coordination": {"mean": 2.361, "standard_error": 0.002}, "formation_energy_ev_per_atom": {"mean": -0.103, "standard_error": 0.005}, "r2scan_gap_ev": null, "r2scan_gap_without_tail_states_ev": {"mean": 1.852, "standard_error": 0.04}, "hse06_gap_ev": null, "hse06_gap_without_tail_states_ev": {"mean": 2.446, "standard_error": 0.047}, "each_glass_density_g_per_cm3": [3.824, 3.949, 3.906, 3.842, 3.897, 3.879, 3.913, 3.906, 3.808, 3.916, 3.842, 3.902, 3.967, 3.847, 3.868, 3.851], "neighbours": {"Ge": {"Ge": {"number": 0.008, "distance_angstrom": 2.669}, "S": {"number": 2.052, "distance_angstrom": 2.245}, "Se": {"number": 1.945, "distance_angstrom": 2.386}}, "Sb": {"Sb": {"number": 0.003, "distance_angstrom": 3.271}, "S": {"number": 1.07, "distance_angstrom": 2.492}, "Se": {"number": 1.994, "distance_angstrom": 2.642}}, "S": {"Ge": {"number": 0.969, "distance_angstrom": 2.245}, "Sb": {"number": 0.463, "distance_angstrom": 2.492}, "S": {"number": 0.125, "distance_angstrom": 2.059}, "Se": {"number": 0.443, "distance_angstrom": 2.217}}, "Se": {"Ge": {"number": 0.452, "distance_angstrom": 2.386}, "Sb": {"number": 0.425, "distance_angstrom": 2.642}, "S": {"number": 0.218, "distance_angstrom": 2.217}, "Se": {"number": 0.912, "distance_angstrom": 2.363}}}, "small_cells": {"asked": 6, "relaxed": 6, "with_hse06": 6, "whose_relaxation_ended_early": 0, "with_crystalline_order": 0}, "second_potentials_density_g_per_cm3": {"mean": 3.779, "standard_error": 0.01}, "notes_on_the_results": {"why_null": "Values of r2scan_gap_ev and hse06_gap_ev that aren't known to be sound are left out."}, "run_times": ["the first learned potential's quench at 0.5 K/ps in LAMMPS, 4 melts to a run, 4 runs (399 to 401 atoms): 5,650 to 8,356 s each on 4 vCPUs (AMD EPYC).", "the second learned potential's quench at 0.5 K/ps in LAMMPS, 16 melts to a run: 6,845 s on 16 vCPUs (AMD EPYC).", "the second learned potential's quench of small cells in LAMMPS, 6 cells to a run: 101 s on 8 vCPUs (Intel Xeon).", "r²SCAN-D3 relaxation of the atoms in the DFT code, 6 cells to a run: 811 s on 16 vCPUs (Intel Xeon).", "HSE06 single point, 6 cells to a run: 135 s on 16 vCPUs (AMD EPYC).", "r²SCAN-D3 single point, 6 cells to a run: 98 s on 16 vCPUs (Intel Xeon)."]}